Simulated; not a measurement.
{"formula": "La2Cu3AuSn4", "space_group": "P-4m2", "property": "Mössbauer parameters", "of": {"nucleus": "197Au"}, "method": {"name": "r²SCAN", "program": "dft", "known_error": "Those of linear gold(I) were 11 to 38% too small, and those of square-planar gold(III) up to 1.9 mm/s off, most of all where the measured one is near zero."}, "notes": ["Spin–orbit coupling is left out, which can move the gradients at and beside Au and Sn. In our tests it moved some heavy elements' by next to nothing, and Bi's in Bi₂Se₃ by over half.", "The line was fitted to shifts from −1.47 to +2.45 mm/s, so one outside that range may be further off."], "values": {"sites": {"Au": {"isomer_shift_mm_per_s": null, "quadrupole_splitting_mm_per_s": -0.78, "Vzz_1e21_V_per_m2": -7.38, "asymmetry": 0, "Vzz_axis": "along c"}}}, "structure": {"cell": {"a": 4.556, "c": 10.686}, "sites": [["La", "2g", 0, 0.5, 0.2448], ["Cu", "1a", 0, 0, 0], ["Cu", "2g", 0, 0.5, 0.6276], ["Au", "1b", 0.5, 0.5, 0], ["Sn", "1c", 0.5, 0.5, 0.5], ["Sn", "1d", 0, 0, 0.5], ["Sn", "2g", 0, 0.5, 0.8648]], "relaxed_in": "r²SCAN", "starting_structure": "a calculated one from the Alexandria database"}, "ground_state": {"method": "r²SCAN", "program": "dft", "energy_above_hull_meV_per_atom": 5, "magnetic_order": "none"}, "notes_on_the_results": {"notes": ["The parameters are for atoms at rest. Velocities are for the γ ray of 77.3 keV. The splitting has the sign of eQVzz, for the ground level's tabulated quadrupole moment Q of +547 mb (Stone, IAEA, INDC(NDS)-0833, 2021).", "At Au the isomer shift comes out as +2.64 mm/s.", "By Löwdin's projections in the DFT code, Au's d orbitals hold 9.62 electrons, and dxy + dx²−y² − (dxz + dyz)/2 − dz² is +0.02, with z along the axis of Vzz. These counts move charge from anions to cations, so they compare only between sites with like neighbours, and to about 0.03 electron. A positive imbalance makes Vzz more positive, but uneven p orbitals, which aren't counted, often outweigh it.", "The isomer shift is against a source in Pt, from the density at the nucleus by a straight line that is fitted to the measured shifts of 12 sites. It misses those by nearly a fifth of their range, so the shift isn't given as a value."]}, "run_times": {"this_property": ["r²SCAN single point with electric field gradients (10 atoms, 1,800 k-points): 1.8 min on 4 vCPUs (Intel Xeon).", "r²SCAN single point with electric field gradients on a coarser k-mesh as a check (10 atoms, 784 k-points): 98 s on 4 vCPUs (Intel Xeon).", "r²SCAN single point (10 atoms, 384 k-points): 50 s on 4 vCPUs (AMD EPYC).", "Together these used 17 vCPU-minutes."]}}